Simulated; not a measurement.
{"formula": "Na3Ce2(CO3)4F", "space_group": "P6_3/mmc", "property": "Bader charges", "method": {"name": "r²SCAN+U (U = 1 eV on Ce), with Bader's analysis of the density", "program": "our DFT code", "known_error": "In our tests on over 100 crystals, our DFT code's and VASP's mean charges of an element differed by 0.01 e in the median, and by about 0.3 e at most, in perchlorates, where our DFT code's match a calculation with all the electrons."}, "notes": ["A Bader charge is not an oxidation state: in a salt it's usually smaller, and in an alloy it also counts how the atoms share the space.", "Our own script averages the atoms' charges, and gives any maximum of the density on a bond between two like atoms of a non-metal or metalloid to those atoms.", "The remaining notes are on the crystal's structure and ground state.", "In our tests on UO₂, CeO₂ and CeF₃, the gap in r²SCAN+U was about 1 to 3 eV too narrow (against the measured gaps in Chen and Kaltsoyannis, J. Phys. Chem. C 126, 11426, 2022; Lukens et al., Chemical Science, 2023; and Itoh et al., Journal of Luminescence, 2009).", "r²SCAN+U can choose the wrong magnetic order, or give one to a crystal that really has none."], "caution": "The crystal's structure or ground state is in some doubt; see the notes after the results.", "values": {"mean_charges_e": {"Na": 0.9, "Ce": 2.29, "C": 2.36, "O": -1.33, "F": -0.81}, "mean_basin_volumes_Å3": {"Na": 8.6, "Ce": 16.6, "C": 3.0, "O": 13.9, "F": 14.7}}, "structure": {"cell": {"a": 5.076, "c": 22.643}, "sites": [["Na", "2b", 0, 0, 0.25], ["Na", "4f", "1/3", "2/3", 0.5237], ["Ce", "4f", "1/3", "2/3", 0.1449], ["C", "4e", 0, 0, 0.0626], ["C", "4f", "1/3", "2/3", 0.6765], ["O", "12k", 0.1463, 0.2926, 0.0617], ["O", "12k", 0.1876, 0.3752, 0.6752], ["F", "2c", "1/3", "2/3", 0.25]], "relaxed_in": "r²SCAN+U (U = 1 eV on Ce)", "starting_structure": "a calculated one from the Materials Project"}, "ground_state": {"method": "r²SCAN+U", "program": "our DFT code", "energy_above_hull_meV_per_atom": 3, "magnetic_order": "ferromagnetic", "kind_of_order_is_decided_in_this_method": false}, "notes_on_the_results": {"notes": ["The remaining notes are on the crystal's structure and ground state.", "The magnetic order is undecided, since the lowest states are too close to rank with confidence."]}, "run_times": {"this_property": ["Our DFT code, r²SCAN+U single point with Bader charges (44 atoms, 128 k-points, spin-polarised): 80 s on 16 vCPUs (AMD EPYC)."]}}